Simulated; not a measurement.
{"formula": "MgB4O5(OH)4·7H2O", "space_group": "P-1", "property": "relaxed structure and formation energy", "method": {"name": "r²SCAN+rVV10", "program": "dft", "known_error": "On molecular and organic crystals with hydrogen in our tests, none with a Hubbard U, it put 14 formation energies 0.1 eV per atom below their measured enthalpies, and made volumes 5% too small, on average. Its competing phases and elements may have used any of our builds. Put on one zero, their energies agreed within 0.13 meV per atom in nine of ten, but about one magnetic run in fifty ended in another state."}, "notes": ["A learned potential took the relaxation's first steps, and DFT finished it. No distortion of lower symmetry was looked for, except any that an order of spins or orbitals brings, so the crystal may be unstable against one.", "The hull is built from a list of measured and predicted phases of these elements, in the same method. Most of those were relaxed by a learned potential and then loosely by DFT, which in a few left the potential's cell as it was.", "The formation energy leaves out zero-point energy, which matters with so much hydrogen.", "The cohesive energy is relative to free atoms, and not to free molecules.", "A label such as H1 counts that element's sites, in the structure's order.", "The formation energy is relative to hcp Mg, H₂ molecules, α-rhombohedral B and O₂ molecules.", "Our list of phases has no other structure of this formula, so none was compared.", "In a crystal of molecules, the gap in r²SCAN+rVV10 was typically 35 to 45% narrower than by G₀W₀ in our tests."], "structure": {"cell": {"a": 7.763, "b": 8.707, "c": 10.455, "alpha": 97.16, "beta": 103.54, "gamma": 108.29}, "sites": [["Mg", "2i", 0.1295, 0.3236, 0.2275], ["H", "2i", 0.0166, 0.1283, 0.3926], ["H", "2i", 0.0541, 0.459, 0.7479], ["H", "2i", 0.0648, 0.7965, 0.3791], ["H", "2i", 0.1088, 0.844, 0.1966], ["H", "2i", 0.1189, 0.8975, 0.9853], ["H", "2i", 0.1421, 1.0033, 0.8744], ["H", "2i", 0.1825, 0.3315, 0.9806], ["H", "2i", 0.1957, 0.2756, 0.492], ["H", "2i", 0.2015, 0.6287, 0.8362], ["H", "2i", 0.214, 0.5051, 0.0643], ["H", "2i", 0.2363, 0.6469, 0.6042], ["H", "2i", 0.2816, 0.8268, 0.1543], ["H", "2i", 0.2965, 0.0987, 0.2041], ["H", "2i", 0.3265, 0.5105, 0.6301], ["H", "2i", 0.3387, 0.5741, 0.427], ["H", "2i", 0.3664, 0.8716, 0.4695], ["H", "2i", 0.4533, 0.2679, 0.2996], ["H", "2i", 0.4686, 0.2677, 0.1098], ["B", "2i", 0.2033, 0.223, 0.7239], ["B", "2i", 0.3088, 0.0354, 0.5889], ["B", "2i", 0.4744, 0.2769, 0.9215], ["B", "2i", 0.4816, 0.6792, 0.3022], ["O", "2i", 0.0264, 0.25, 0.711], ["O", "2i", 0.0747, 0.8951, 0.8883], ["O", "2i", 0.0803, 0.5792, 0.7655], ["O", "2i", 0.1135, 0.2364, 0.3997], ["O", "2i", 0.1354, 0.3878, 0.0438], ["O", "2i", 0.1728, 0.0571, 0.6445], ["O", "2i", 0.204, 0.8967, 0.1514], ["O", "2i", 0.2664, 0.8829, 0.5099], ["O", "2i", 0.2815, 0.2277, 0.8704], ["O", "2i", 0.3389, 0.3477, 0.6806], ["O", "2i", 0.337, 0.5491, 0.332], ["O", "2i", 0.3418, 0.2216, 0.2184], ["O", "2i", 0.337, 0.6101, 0.5898], ["O", "2i", 0.4078, 0.6896, 0.1587], ["O", "2i", 0.4415, 0.7048, 0.9445], ["O", "2i", 0.4802, 0.1583, 0.6097]], "relaxed_in": "r²SCAN+rVV10", "before_relaxation": {"source": "a calculated one from the Materials Project", "space_group": "P-1", "cell": {"a": 7.874, "b": 8.857, "c": 10.662, "alpha": 97.66, "beta": 102.9, "gamma": 108.64}, "sites": [["Mg", "2i", 0.1297, 0.327, 0.2256], ["H", "2i", 0.0101, 0.1291, 0.3862], ["H", "2i", 0.0542, 0.4539, 0.7511], ["H", "2i", 0.065, 0.8014, 0.3763], ["H", "2i", 0.1101, 0.8478, 0.1947], ["H", "2i", 0.1232, 0.8943, 0.9861], ["H", "2i", 0.1441, 0.9973, 0.8747], ["H", "2i", 0.1892, 0.3336, 0.982], ["H", "2i", 0.1899, 0.2739, 0.4854], ["H", "2i", 0.1998, 0.6244, 0.8392], ["H", "2i", 0.2248, 0.5079, 0.0677], ["H", "2i", 0.2433, 0.644, 0.6027], ["H", "2i", 0.2846, 0.8304, 0.1546], ["H", "2i", 0.2986, 0.1007, 0.2011], ["H", "2i", 0.3292, 0.5065, 0.6294], ["H", "2i", 0.3443, 0.5746, 0.4277], ["H", "2i", 0.3662, 0.8724, 0.4667], ["H", "2i", 0.4537, 0.2716, 0.2958], ["H", "2i", 0.4677, 0.2653, 0.1054], ["B", "2i", 0.2029, 0.2187, 0.7235], ["B", "2i", 0.3082, 0.0332, 0.5877], ["B", "2i", 0.4722, 0.2736, 0.918], ["B", "2i", 0.4837, 0.6827, 0.3035], ["O", "2i", 0.0265, 0.2438, 0.7127], ["O", "2i", 0.0783, 0.89, 0.8898], ["O", "2i", 0.0801, 0.5737, 0.7688], ["O", "2i", 0.1083, 0.2373, 0.3944], ["O", "2i", 0.1444, 0.391, 0.0458], ["O", "2i", 0.1735, 0.0533, 0.6446], ["O", "2i", 0.2062, 0.8989, 0.1496], ["O", "2i", 0.2653, 0.8827, 0.5068], ["O", "2i", 0.2807, 0.2248, 0.8682], ["O", "2i", 0.3371, 0.3428, 0.6795], ["O", "2i", 0.3395, 0.5527, 0.3326], ["O", "2i", 0.3438, 0.2233, 0.2148], ["O", "2i", 0.3443, 0.6069, 0.591], ["O", "2i", 0.4104, 0.6927, 0.1619], ["O", "2i", 0.444, 0.7081, 0.9502], ["O", "2i", 0.479, 0.1557, 0.6088]]}}, "values": {"formation_energy_eV_per_atom": -1.592, "energy_above_hull_meV_per_atom": 2, "cohesive_energy_eV_per_atom": 4.53, "band_gap_eV": 5.79, "gap_is_direct": true, "least_direct_gap_eV": 5.79, "density_g_per_cm3": 1.78, "volume_Å3_per_atom": 8.17, "magnetic_order": "none", "dimensions_of_bonding": 0, "is_polar": false, "nearest_neighbours_Å": {"H–O": 0.97, "B–O": 1.37, "Mg–O": 2.05}, "neighbours": {"Mg": "6 O at 2.05 to 2.12 Å [MgO₆ octahedron, angles 84 to 93°]", "H1, H2, H3, H4, H5, H13, H14, H15, H16, H17 and H18": "1 O at 0.98 to 1.00 Å, facing 1 O at 1.60 to 1.75 Å (O–H···O 163 to 178°)", "H6, H7, H8, H9, H10 and H12": "1 O at 0.97 to 0.98 Å, facing 1 O at 1.77 to 1.94 Å (O–H···O 156 to 177°)", "H11": "1 O at 0.97 Å, facing 1 O at 2.33 Å (O–H···O 125°)", "B1 and B4": "4 O at 1.44 to 1.50 Å", "B2 and B3": "3 O at 1.37 Å", "O1, O8 and O15": "1 H at 0.98 to 0.99 Å and 1 B at 1.37 to 1.44 Å", "O2, O3, O4, O5 and O12": "2 H at 0.97 to 0.99 Å (106 to 109° apart) and 1 Mg at 2.05 to 2.12 Å", "O6, O9, O10, O14 and O16": "2 B at 1.37 to 1.50 Å (112 to 121° apart)", "O7 and O13": "2 H at 0.97 to 1.00 Å (104 to 107° apart)", "O11": "1 H at 0.99 Å, 1 B at 1.45 Å and 1 Mg at 2.07 Å"}, "lowest_mixture_of_other_formulas": [{"formula": "MgB3O3(OH)5·5H2O", "space_group": "P-1", "share_of_atoms": 0.821, "formation_energy_eV_per_atom": -1.586, "structure_is_from": "the Materials Project"}, {"formula": "H3BO3", "space_group": "P3_2", "share_of_atoms": 0.179, "formation_energy_eV_per_atom": -1.633, "structure_is_from": "the Materials Project"}], "energy_above_that_mixture_meV_per_atom": 2}, "measured": ["Measured at an unlisted temperature: a = 7.897 Å, b = 8.807 Å, c = 10.657 Å, α = 97.18°, β = 103.39° and γ = 108.53° (Wan and Ghose, American Mineralogist 62, 1135, 1977; COD 9000592). The relaxed volume is 4.6% smaller. Only the cell is compared, since that entry's coordinates are uncertain.", "Measured: density 1.705 g/cm³ (hungchaoite, X-ray density).", "Measured: volume 8.56 Å³/atom (diffraction)."], "notes_on_the_results": {"notes": ["Through its 6 O, Mg shares a corner with 1 B. Through its 4 O, B1 shares corners with 3 B (B–O–B 112 to 120°). Through their 3 O, B2 and B3 each share corners with 2 B (B–O–B 117 to 121°). Through its 4 O, B4 shares corners with 1 Mg and 3 B (B–O–B 112 to 121°).", "The strongest bonds, judged by their lengths, form separate MgH₁₄B₄O₁₄ and H₂O groups, and the shortest contact between those is H–O at 1.60 Å. Between atoms other than H it is O–O at 2.58 Å.", "The relaxed crystal is itself among the listed phases, one from the Materials Project, and the Materials Project or the COD lists a sample in its space group.", "No moments survive from a start with parallel spins.", "The band gap is direct, at Γ. The valence bands are as high at the zone-boundary point k = (0, 0.5, −0.5), to within 0.01 eV. Here k is in the reciprocal axes of the conventional cell."]}, "run_times": {"relaxation_and_ground_state": ["The learned potential PET-MAD, first guess at the structure, which DFT may not use (78 atoms): 35 s on 4 vCPUs (AMD EPYC).", "r²SCAN+rVV10 single point (78 atoms, 18 k-points, spin-polarised): 32 s on 16 vCPUs (Intel Xeon).", "r²SCAN+rVV10 relaxation, 2 runs (78 atoms): 44 s (18 k-points, 8 steps) and 56 s (75 k-points, 2 steps) on 16 vCPUs (Intel Xeon).", "r²SCAN+rVV10 single point with band energies, 2 runs (78 atoms, 18 k-points): 19 s (bands at 16 k-points) and 20 s (bands at 77 k-points) on 16 vCPUs.", "Together these used 48 vCPU-minutes."]}}